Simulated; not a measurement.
{"formula": "Hf3Zr3VBi2", "space_group": "P-62m", "property": "magnetocrystalline anisotropy and orbital moments", "method": {"name": "r²SCAN with spin–orbit coupling, in the projected form, by second variation, summed by tetrahedra", "program": "dft", "known_error": "On 20 ferromagnetic metals in our tests, given their measured structures and orders, it had the measured easy direction for 16 and the anisotropy constant within a factor of two for 10, but another order can reverse its sign. r²SCAN has no unique form for spins that can tilt. On 60 random magnets with small cells, in the DFT code but with smearing, older PAW data and coarser k-meshes, the spin–orbit part in its multicollinear form, which we trust less, differed from the projected form's by a median of 21%, and had the other sign for 6. In the projected form, second variation came within 10% of self-consistent runs for 56 of the 58 of those that had both."}, "notes": ["The anisotropy is for 0 K, and includes the dipolar energy. We haven't tested the orbital moments against measurements.", "The remaining notes are on the crystal's structure and ground state.", "r²SCAN can give a metal moments that are too large, or that the real one lacks, and can choose the wrong order."], "caution": "Some of these results are doubtful; see the notes after them.", "values": {"anisotropy_constant_MJ_per_m3": 0.022, "anisotropy_energy_meV_per_magnetic_atom": 0.028, "easy_axis": "c", "hard_axis": "b", "direction_is_clear_of_the_k_point_error": false, "orbital_moments_μB": {"spins along c": {"Hf": -0.023, "V": -0.035}, "spins along [210]": {"Hf": -0.011, "V": -0.039}}}, "structure": {"cell": {"a": 7.899, "c": 3.74}, "sites": [["Hf", "3f", 0.3825, 0, 0], ["Zr", "3g", 0.7567, 0, 0.5], ["V", "1a", 0, 0, 0], ["Bi", "2d", "1/3", "2/3", 0.5]], "relaxed_in": "r²SCAN", "starting_structure": "a calculated one from the Open Quantum Materials Database"}, "ground_state": {"method": "r²SCAN", "program": "dft", "energy_above_hull_meV_per_atom": 78, "magnetic_order": "antiferromagnetic", "kind_of_order_is_decided_in_this_method": false}, "notes_on_the_results": {"notes": ["In the calculated order, spins are opposed in all of the V–V pairs at 3.74 Å. The real crystal's pattern can be another.", "Spin–orbit coupling is added to the collinear state by second variation. In r²SCAN the spin moments within atomic spheres are Hf ±0.18 and ±0.05; V ±1.20 μB.", "The easiest direction comes out as c. Spins along [210] cost 0.028 meV per magnetic atom more, and along b, the hardest, 0.123. The barrier between the first two is K = 0.0224 MJ/m³, to within about 0.0326 from the k-points and how they are summed. K is too near its error, so which direction is easier isn't settled. The order has less symmetry than the crystal, and this is for the domain whose spins are reversed by the shortest step along [110] and kept by that along b.", "In meV per magnetic atom, the energy along [210] less that along c is made of +0.0009 from spin–orbit coupling in second variation with smearing, +0.0280 from removing the smearing and −0.0007 from the dipolar fields between the atoms (without a sample's shape). Half the change in each element's spin–orbit energy is Hf +0.1488, Zr −0.0456, V −0.0357, Bi −0.0693. That splits what two elements cause together equally between them, and would add up to the first part if second order were exact. The shares leave out what removing the smearing adds, so they are at best a rough guide to which element causes the anisotropy.", "Orbital moments are means over a site's atoms, projected on orthogonalised (Löwdin) atomic orbitals, in second variation, and positive where parallel to the atom's spin.", "The elements' parts nearly cancel, so second variation may be far off a self-consistent result.", "The dipolar part is summed over the spin density of the run without spin–orbit coupling. It leaves out each atom's field on itself, taking an atom to be all the points that lie nearest to it.", "In its projected form, r²SCAN sees the spin density only along the direction that is being tested, so a tilt of the spins away from that direction has no exchange field.", "The finest k-mesh has 1,000 points. The directions' energies are summed on it by tetrahedra, which have no smearing but converge more slowly with the k-mesh. The density, the spin and orbital moments and the elements' shares have a Gaussian smearing of 0.1 eV. The PAW data and the cutoff, of 429 eV, are the defaults of the DFT code.", "The remaining notes are on the crystal's structure and ground state.", "The crystal lies 78 meV per atom above another structure of this formula, one from OQMD in space group P-62m too but with its atoms arranged differently.", "The magnetic order is undecided, since the lowest states are too close to rank with confidence.", "In its magnetic order, a distortion strains the crystal by up to 0.9% and shifts atoms by up to 0.07 Å, which is averaged out in the structure that is given."]}, "run_times": {"this_property": ["r²SCAN single point (18 atoms, 5×5×5 k-mesh, spin-polarised): 3.1 min on 8 vCPUs (Intel Xeon).", "NumPy and SciPy, dipolar sum over the spin density: 16 s on 8 vCPUs (Intel Xeon).", "r²SCAN single point with force-theorem magnetic anisotropy, continued from the converged state (18 atoms, 5×5×5 k-mesh, 10×10×10 k-mesh for the non-self-consistent bands, spin-polarised): 24 min on 8 vCPUs (Intel Xeon).", "Together these used 3.6 vCPU-hours."]}}